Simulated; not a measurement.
{"material": "amorphous SiO₂/largely crystalline HfO₂ with an oxide layer of 75% B and 25% Pm", "family": "dipole layers between amorphous silica and largely crystalline hafnia", "design": {"dopant": "B", "codopant": "Pm", "share": 25}, "added_cations_1e14_per_cm2": {"B": 5.44, "Pm": 1.81}, "method": "Learned potentials made this structure. NEP89 quenched the two films, and PET-MAD relaxed them, and then, with every mass set to 25 u, melted the middle of the stack at 5000 K, held it at 3200 K for 4.5 ps, cooled it to 1400 K in 9 ps and then to 100 K, and relaxed it. r²SCAN in our DFT code at 500 eV (PAW, Γ point, dipole correction) then relaxed it for up to 12 steps, towards 0.12 eV/Å. Atoms tagged 0 stayed where the potentials put them, and those tagged 2 moved as one body. The undoped stacks' and crystalline oxides' values were calculated beforehand in our DFT code, with the same PAW files. A threshold shift is the vacuum step of a blank, which is the same stack with a layer of HfO₂, less this stack's. The learned potential is poor for open 4f shells, so it melted La in place of Pm, and only the DFT relaxation tells the two apart. There Pm is trivalent, with its 4f electrons held in the core, so their levels are left out of the gap.", "check_against_measurements": "This method missed its check: for six elements, differences between mean shifts were 0.32 V off, where 0.25 was allowed and predicting no change gives 0.44. That supports a large change's direction, and not its size. The other quantities are unchecked. No measured shift was compared for B. No measured shift was compared for Pm.", "limits": "There is no silicon channel, gate metal or fixed charge, and the layer was put at the interface by hand. The potentials have no explicit long-range electrostatics. PET-MAD's energies favour large dipoles more than r²SCAN's do, so it probably exaggerates differences between layers. The slab's free faces can set its gap. The melt's height is fixed by an assumed volume for each oxide, which the added thickness mostly repeats.", "note": "This is one small glass. Its step scatters from glass to glass by 0.6 to 1.2 V, depending on the layer, so only the mean of many is a prediction. A state's shares are as our DFT code divides it among the atoms, and another division would give other shares.", "caution": "Some of these results are doubtful; see the notes after them.", "zero_of_the_shifts": "The blank only adds HfO₂ to HfO₂, which should shift nothing, yet its vacuum step lies 0.26 ± 0.05 V from that of the stack with no layer, for an unknown cause. So the zero of these shifts is unsure by about that much, and those from the blank were mostly more negative than the measured ones.", "threshold_shift_of_all_cells_V": {"mean": -0.311, "standard_error": 0.077, "cells": 128, "mean_from_the_stack_with_no_layer": -0.047}, "r2SCAN": {"vacuum_step_hafnia_less_silica_eV": -1.866, "slab_gap_eV": 4.505, "highest_filled_state_shares": {"O": 0.95, "Si": 0.03, "Hf": 0.01, "B": 0.0, "Pm": 0.01}, "lowest_empty_state_shares": {"O": 0.4, "Si": 0.0, "Hf": 0.59, "B": 0.0, "Pm": 0.01}, "threshold_shift_V": 0.514, "largest_force_left_eV_per_angstrom": 0.067, "dopants": {"B": {"effective_coordination_number": 2.99, "oxygen_bond_angstrom": 1.367, "share_of_its_oxygens_on_Si": 0.44, "share_of_its_oxygens_on_Hf": 0.44}, "Pm": {"effective_coordination_number": 4.9, "oxygen_bond_angstrom": 2.363, "share_of_its_oxygens_on_Si": 0.4, "share_of_its_oxygens_on_Hf": 0.8}}, "Si_O_Si_bridges": 42, "oxygens_on_one_Si": 12, "O_O_bonds": 0}, "structure_from_the_learned_potentials": {"cell_angstrom": [10.5, 10.5, 29.0], "elements": "O O O O Si O O Si O Si O Si O O O O O Si Si O O Si Si Si O Si O O O Si O O O Si Si O O O Si O Si O O Si O Si O O Si O O O O O Si O O O O O O Si O Si Si O O O Si O O Si O O Hf O O O O O Hf O Hf Hf O O O Hf Hf O Hf Hf O O Hf Hf O O O O O O O O O Hf O O Hf Hf O O O O O O O Hf O O O Hf Hf Hf O Hf Hf O O O Hf O O O Hf O O O Hf O Hf O Hf O O O B B O O B B O O O B B Pm Pm O O O O O", "tags": "11101010110011101010101001111111010100000111000000000001100111001111000111221212221211212222211111112212122121221211212111211122221221122111212211111111111111111111", "positions_angstrom": [[2.532, 3.838, 14.709], [7.404, 8.259, 9.786], [1.917, 3.321, 12.156], [5.884, 2.443, 5.764], [1.129, 7.391, 14.637], [0.564, 1.267, 5.679], [5.862, 1.016, 10.161], [8.22, 1.629, 8.564], [8.751, 6.196, 9.856], [1.351, 3.398, 13.658], [4.979, 0.571, 7.53], [3.121, 4.092, 7.947], [7.745, 10.482, 11.751], [1.692, 9.692, 10.083], [10.232, 5.762, 11.877], [8.508, 2.124, 5.525], [7.559, 8.184, 15.518], [9.2, 8.319, 6.142], [1.486, 8.287, 9.324], [8.0, 7.351, 5.536], [5.5, 2.37, 14.761], [5.835, 0.018, 8.783], [5.931, 8.164, 10.5], [1.862, 1.843, 9.042], [3.276, 1.653, 5.896], [3.882, 6.538, 9.344], [8.3, 1.973, 10.136], [3.401, 4.998, 9.259], [9.405, 2.474, 15.308], [2.99, 2.199, 11.64], [10.334, 10.268, 12.029], [0.149, 7.754, 10.038], [7.012, 6.582, 7.813], [9.634, 6.973, 10.993], [3.934, 6.487, 6.434], [2.646, 7.36, 9.935], [9.583, 1.3, 7.761], [5.411, 6.386, 5.74], [4.66, 1.943, 6.714], [0.157, 7.94, 5.492], [6.974, 6.236, 6.211], [2.334, 0.756, 12.072], [3.141, 2.137, 10.024], [8.906, 9.62, 12.466], [1.915, 0.639, 7.95], [9.534, 1.0, 6.158], [1.792, 3.168, 8.079], [2.84, 7.321, 5.575], [8.152, 7.243, 8.773], [7.395, 0.229, 8.376], [2.162, 9.77, 5.689], [4.149, 7.168, 7.876], [7.429, 4.682, 5.893], [3.195, 5.057, 6.659], [1.643, 8.293, 6.072], [6.85, 2.396, 12.327], [5.199, 6.712, 10.243], [9.048, 9.944, 5.89], [7.467, 2.858, 7.806], [5.897, 8.319, 12.093], [5.844, 4.577, 13.7], [7.142, 1.351, 11.12], [4.41, 3.12, 7.803], [1.981, 0.748, 6.304], [5.643, 2.981, 13.255], [0.694, 1.504, 10.135], [5.178, 9.198, 9.438], [0.476, 0.994, 16.301], [7.337, 3.072, 6.198], [9.196, 7.953, 7.744], [1.437, 8.235, 7.669], [1.079, 0.247, 11.137], [7.757, 0.252, 18.431], [0.648, 8.436, 19.713], [2.324, 0.414, 23.08], [0.572, 6.813, 23.504], [6.294, 6.054, 16.334], [2.328, 9.661, 21.496], [2.462, 3.232, 17.957], [5.825, 9.668, 21.492], [9.324, 0.416, 23.078], [5.825, 7.141, 21.693], [9.268, 9.683, 19.357], [5.824, 0.418, 23.076], [9.245, 8.429, 17.845], [5.478, 3.343, 17.704], [5.824, 1.891, 21.686], [5.868, 4.071, 15.819], [7.576, 8.255, 21.976], [7.575, 4.373, 23.449], [5.824, 5.668, 23.081], [0.576, 3.001, 21.978], [4.076, 4.372, 23.452], [0.496, 3.165, 19.786], [7.644, 7.089, 17.442], [0.834, 1.976, 18.117], [7.756, 3.781, 16.298], [0.895, 1.922, 14.182], [0.123, 4.426, 13.76], [2.568, 0.739, 17.8], [0.575, 4.371, 23.449], [9.325, 7.136, 21.683], [0.451, 0.399, 19.256], [7.578, 6.815, 23.503], [7.55, 8.642, 19.929], [7.576, 3.005, 21.975], [2.325, 7.134, 21.69], [7.527, 0.018, 16.047], [4.074, 8.253, 21.98], [9.299, 4.518, 19.244], [7.575, 9.623, 23.451], [0.573, 9.62, 23.446], [7.633, 3.324, 19.853], [2.325, 1.884, 21.688], [4.185, 0.471, 19.717], [4.338, 5.687, 18.998], [4.073, 6.814, 23.508], [5.938, 4.464, 19.409], [9.326, 1.887, 21.688], [2.236, 6.112, 17.745], [4.118, 3.234, 19.896], [2.43, 4.764, 19.294], [4.074, 3.004, 21.978], [4.108, 7.025, 17.285], [5.852, 8.048, 17.987], [2.448, 9.765, 19.357], [2.324, 5.664, 23.081], [5.824, 4.419, 21.494], [4.074, 1.564, 23.504], [4.076, 9.622, 23.453], [4.157, 1.912, 18.337], [7.574, 1.565, 23.501], [9.322, 9.664, 21.493], [4.061, 8.479, 19.918], [5.726, 9.526, 19.372], [9.326, 4.414, 21.492], [0.575, 1.562, 23.507], [9.422, 5.904, 17.586], [0.48, 7.138, 18.036], [2.815, 8.647, 17.735], [9.324, 5.667, 23.075], [3.998, 5.26, 15.897], [0.576, 8.25, 21.975], [2.327, 4.413, 21.496], [2.247, 6.184, 14.6], [10.272, 6.737, 14.032], [7.933, 9.468, 15.225], [10.364, 5.645, 13.22], [1.727, 8.676, 13.907], [0.541, 5.66, 19.536], [0.061, 1.756, 15.265], [6.986, 0.258, 17.279], [4.26, 8.097, 15.541], [4.341, 2.591, 12.379], [9.632, 3.131, 17.601], [2.894, 5.097, 15.101], [8.905, 3.13, 16.393], [5.758, 7.187, 14.085], [2.546, 9.813, 15.64], [8.921, 8.052, 11.997], [0.876, 7.91, 16.15], [7.424, 5.768, 19.053], [8.644, 9.76, 14.075], [5.625, 0.424, 17.563]]}, "structure_after_r2SCAN": {"cell_angstrom": [10.5, 10.5, 29.0], "elements": "O O O O Si O O Si O Si O Si O O O O O Si Si O O Si Si Si O Si O O O Si O O O Si Si O O O Si O Si O O Si O Si O O Si O O O O O Si O O O O O O Si O Si Si O O O Si O O Si O O Hf O O O O O Hf O Hf Hf O O O Hf Hf O Hf Hf O O Hf Hf O O O O O O O O O Hf O O Hf Hf O O O O O O O Hf O O O Hf Hf Hf O Hf Hf O O O Hf O O O Hf O O O Hf O Hf O Hf O O O B B O O B B O O O B B Pm Pm O O O O O", "tags": "11101010110011101010101001111111010100000111000000000001100111001111000111221212221211212222211111112212122121221211212111211122221221122111212211111111111111111111", "positions_angstrom": [[2.517, 3.678, 14.676], [7.426, 8.26, 9.79], [2.013, 3.265, 12.093], [5.884, 2.443, 5.764], [1.267, 7.209, 14.372], [0.564, 1.267, 5.679], [5.906, 0.984, 10.184], [8.22, 1.629, 8.564], [8.754, 6.158, 9.808], [1.38, 3.248, 13.566], [4.979, 0.571, 7.53], [3.121, 4.092, 7.947], [7.839, 10.404, 11.701], [1.733, 9.664, 10.034], [10.246, 5.597, 11.763], [8.508, 2.124, 5.525], [7.658, 8.078, 15.315], [9.2, 8.319, 6.142], [1.534, 8.249, 9.309], [8.0, 7.351, 5.536], [5.601, 2.373, 14.624], [5.835, 0.018, 8.783], [5.949, 8.153, 10.488], [1.862, 1.843, 9.042], [3.276, 1.653, 5.896], [3.916, 6.523, 9.342], [8.36, 1.945, 10.127], [3.412, 4.99, 9.26], [9.434, 2.185, 15.14], [3.097, 2.161, 11.568], [10.442, 10.2, 11.977], [0.219, 7.655, 10.006], [7.012, 6.582, 7.813], [9.694, 6.867, 10.932], [3.934, 6.487, 6.434], [2.707, 7.36, 9.955], [9.583, 1.3, 7.761], [5.411, 6.386, 5.74], [4.66, 1.943, 6.714], [0.157, 7.94, 5.492], [6.974, 6.236, 6.211], [2.471, 0.707, 12.009], [3.192, 2.102, 9.956], [9.024, 9.537, 12.371], [1.915, 0.639, 7.95], [9.534, 1.0, 6.158], [1.792, 3.168, 8.079], [2.84, 7.321, 5.575], [8.152, 7.243, 8.773], [7.395, 0.229, 8.376], [2.162, 9.77, 5.689], [4.149, 7.168, 7.876], [7.429, 4.682, 5.893], [3.195, 5.057, 6.659], [1.643, 8.293, 6.072], [6.978, 2.34, 12.292], [5.249, 6.689, 10.22], [9.048, 9.944, 5.89], [7.467, 2.858, 7.806], [5.933, 8.291, 12.082], [6.008, 4.582, 13.541], [7.228, 1.281, 11.098], [4.41, 3.12, 7.803], [1.981, 0.748, 6.304], [5.757, 2.986, 13.124], [0.741, 1.489, 10.163], [5.19, 9.19, 9.437], [0.585, 0.745, 16.093], [7.337, 3.072, 6.198], [9.196, 7.953, 7.744], [1.437, 8.235, 7.669], [1.18, 0.208, 11.112], [8.072, 0.233, 18.234], [0.848, 8.31, 19.474], [2.556, 0.278, 22.809], [0.803, 6.676, 23.234], [6.393, 6.008, 16.202], [2.559, 9.524, 21.225], [2.678, 3.079, 17.696], [6.057, 9.532, 21.222], [9.555, 0.279, 22.807], [6.056, 7.005, 21.422], [9.51, 9.572, 19.1], [6.056, 0.281, 22.806], [9.479, 8.346, 17.565], [5.697, 3.226, 17.473], [6.056, 1.755, 21.416], [6.073, 4.034, 15.657], [7.807, 8.118, 21.705], [7.807, 4.236, 23.178], [6.056, 5.531, 22.81], [0.808, 2.864, 21.707], [4.307, 4.235, 23.182], [0.737, 3.037, 19.506], [7.827, 7.038, 17.285], [1.05, 1.838, 17.837], [7.987, 3.769, 16.074], [0.945, 1.744, 14.006], [0.109, 4.222, 13.638], [2.787, 0.586, 17.482], [0.806, 4.234, 23.179], [9.557, 7.0, 21.413], [0.708, 0.283, 19.016], [7.809, 6.678, 23.232], [7.778, 8.494, 19.619], [7.807, 2.868, 21.705], [2.556, 6.997, 21.419], [7.713, -0.102, 15.893], [4.305, 8.116, 21.709], [9.511, 4.403, 18.976], [7.806, 9.486, 23.18], [0.805, 9.484, 23.176], [7.861, 3.205, 19.581], [2.556, 1.747, 21.418], [4.349, 0.355, 19.465], [4.534, 5.552, 18.759], [4.304, 6.677, 23.237], [6.148, 4.343, 19.162], [9.557, 1.75, 21.418], [2.426, 5.935, 17.487], [4.339, 3.093, 19.633], [2.627, 4.602, 19.034], [4.306, 2.867, 21.707], [4.286, 6.886, 17.056], [6.011, 7.983, 17.742], [2.641, 9.653, 19.099], [2.556, 5.527, 22.811], [6.056, 4.283, 21.224], [4.306, 1.427, 23.233], [4.308, 9.485, 23.182], [4.363, 1.777, 18.065], [7.805, 1.428, 23.231], [9.554, 9.528, 21.222], [4.278, 8.361, 19.649], [5.923, 9.424, 19.13], [9.557, 4.277, 21.221], [0.806, 1.425, 23.237], [9.606, 5.818, 17.383], [0.7, 7.008, 17.807], [2.908, 8.464, 17.526], [9.556, 5.53, 22.805], [4.14, 5.141, 15.643], [0.807, 8.113, 21.704], [2.558, 4.276, 21.226], [2.381, 6.004, 14.303], [10.364, 6.544, 13.917], [8.09, 9.358, 15.069], [10.393, 5.45, 13.098], [1.811, 8.51, 13.64], [0.755, 5.535, 19.298], [0.112, 1.5, 15.07], [7.254, 0.209, 17.125], [4.354, 7.989, 15.333], [4.457, 2.618, 12.251], [9.881, 3.043, 17.319], [2.994, 4.944, 14.908], [9.074, 3.005, 16.162], [5.893, 7.091, 13.963], [2.567, 9.548, 15.465], [9.01, 7.961, 11.94], [1.082, 7.729, 15.899], [7.614, 5.662, 18.833], [8.856, 9.668, 13.981], [5.902, 0.369, 17.435]]}, "notes_on_the_results": {"known_limit": "Where our DFT code holds a lanthanide's 4f shell in the core, it uses pslibrary's PAW files with an added f projector. That projector was set by agreement with VASP, so a repeat in VASP isn't wholly independent. "}, "run_times": ["melt and quench of 2 cells with the learned potential PET-MAD, 64 runs (164 atoms): 3,337 to 7,454 s each on 4 vCPUs (AMD EPYC).", "r²SCAN relaxation in our DFT code, 128 runs (164 atoms): 127 to 736 s each on 16 vCPUs (AMD EPYC, Intel Xeon).", "HSE06 single point in our DFT code, 4 runs (164 atoms): 388 to 731 s each on 16 vCPUs (AMD EPYC, Intel Xeon)."]}